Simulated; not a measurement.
{"formula": "Li3TaO4", "space_group": "I4/mmm", "property": "refractive index and optical absorption", "method": {"name": "r²SCAN by independent particles, moved to HSE06's gap, without excitons, local fields, phonons or spin–orbit coupling", "program": "dft", "known_error": "In our tests on 54 crystals with direct gaps over 1.2 eV, it missed the refractive index measured below the gap by 3% on average, while Abbe numbers were about a quarter too high, and absorption near the edge was often only half the measured."}, "notes": ["The onsets share the error of HSE06's gap. In our tests on 25 oxides of early transition metals to which it gave 2 to 4 eV, HSE06 missed the measured gap, mostly an edge of absorption, by 0.4 eV on average, and was usually too wide.", "The remaining notes are on the crystal's structure and ground state.", "The gap in r²SCAN is typically 20 to 30% too narrow, by our tests."], "caution": "The crystal's structure or ground state is in some doubt; see the notes after the results.", "structure": {"cell": {"a": 4.089, "c": 8.518}, "sites": [["Li", "2a", 0, 0, 0], ["Li", "4d", 0, 0.5, 0.25], ["Ta", "2b", 0, 0, 0.5], ["O", "4c", 0, 0.5, 0], ["O", "4e", 0, 0, 0.2749]], "relaxed_in": "r²SCAN", "starting_structure": "a calculated one from the Materials Project"}, "values": {"refractive_index_at_long_wavelengths": 1.99, "electronic_permittivity": 3.97, "refractive_index_at_589_nm": 2.04, "refractive_index_at_589_nm_by_polarisation": {"across c": 1.97, "along c": 2.16}, "birefringence_at_long_wavelengths": 0.178, "birefringence_at_589_nm": 0.191, "abbe_number": 33, "onset_of_direct_absorption_at_1_per_μm_eV": 5.16, "onset_above_band_gap_eV": 2.08, "onset_of_direct_absorption_at_10_per_μm_eV": 5.23, "direct_absorption_at_589_nm_per_μm": 0, "efficiency_of_an_ideal_solar_cell_0.5_μm_thick_by_direct_absorption_percent": 0.0}, "ground_state": {"method": "r²SCAN", "program": "dft", "energy_above_hull_meV_per_atom": 60, "magnetic_order": "none"}, "notes_on_the_results": {"notes": ["Every transition is moved up by 1.05 eV, which makes the least direct gap 3.22 eV, as in HSE06. The band gap in HSE06 is 3.07 eV, and without phonons nothing is absorbed between the two.", "The transition across r²SCAN's least direct gap, at Γ, is forbidden or nearly so: its Kane energy 2|p|²/m is under 0.01 eV. The first transition at that point whose mean Kane energy is 1 eV or more lies 1.99 eV higher.", "Direct absorption that is under 1 per μm, but can still matter in a thick piece, begins at the least direct gap of 3.22 eV.", "Some polarisation reaches 1 per μm at 5.14 eV, and at 5.86 eV all of them do, a spread of 0.72 eV. By axis, it is first reached at 5.14 eV across c and 5.86 eV along c.", "Up to 10 eV, the mean ε₂, smoothed by 0.1 eV, has peaks of 6.5 at 6.8 eV, 6.2 at 7.7 eV and 2.3 at 9.2 eV.", "Sunlight (AM1.5G) offers 1.5 mA/cm² above the band gap of 3.07 eV, of which a film 500 nm thick on a mirror, with no reflection at its front, absorbs 0.0 by direct transitions. With only the radiative loss of a perfect absorber with that gap, a film's efficiency would be 0.0%.", "The remaining notes are on the crystal's structure and ground state.", "The crystal lies 60 meV per atom above another structure of this formula, a measured one (COD 2202041) in space group C2/c."]}, "run_times": {"this_property": ["HSE06 single point with band energies (8 atoms, 147 k-points, bands at 6 k-points): 9 s on 16 vCPUs (AMD EPYC).", "r²SCAN single point with independent-particle optics (8 atoms, 245 k-points, 47 bands, k·p interpolation between the k-points): 21 s on 4 vCPUs (AMD EPYC).", "r²SCAN single point with independent-particle optics (8 atoms, 245 k-points, 1 k-point for the optics, 16 empty bands): 5 s on 4 vCPUs (AMD EPYC).", "Together these used 4.1 vCPU-minutes."]}}